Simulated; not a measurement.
{"formula": "LaSc2Ir2", "space_group": "I4/mmm", "property": "orbital make-up of the electronic states", "method": {"name": "r²SCAN, with Löwdin's projections of the states", "program": "our DFT code", "known_error": "In our tests on 61 crystals, our DFT code and VASP agreed within 0.05 eV on a centre and 1 point on a share nine times in ten, but another choice of orbitals often changes a share by 10 to 60% of itself, and typically moves a centre by 0.1 eV, or by 0.3 for an early metal's d and 0.7 for a metal's p."}, "notes": ["Our DFT code projects the states on free atoms' orbitals, made orthogonal by Löwdin's method, and our own script averages over energy, so counts and shares are approximate.", "A shell's centre is the mean energy of the middle 80% of its filled states, over all its element's atoms, and its marks are the means around their 10% and 90% points. Its count includes its share of the bonds, so a formally empty shell has one too.", "Energies are from the Fermi level, and states are counted down to −12 eV, or −17 for La 5d and Sc 3d. A shell may have gaps between its marks, so its centre is a mean and needn't be a level. Weight in a distant band can pull a mark far out, and the centre too.", "Densities of states are of both spins, and are converged to about 5%, except beside narrow peaks and in dips. Those at the Fermi level are averaged over about 0.1 eV, so beside a steep edge they take in its tail.", "The rest of the states lies in shells that aren't named, such as most elements' outer s, or in no orbital, as between the atoms. Most metals' empty p shells aren't projected on, so their neighbours' counts and shares take in part of that weight.", "The d shells of La and Sc are wide enough to take in part of the neighbours' states, so their weight in the filled states and at the Fermi level can be too high.", "The f shell of La is empty in the free atom, so its count is mixed in from other states, and its weight in the filled states and at the Fermi level depends much on the projection.", "These states are calculated without spin–orbit coupling, which would split Ir 5d."], "structure": {"cell": {"a": 4.312, "c": 11.84}, "sites": [["La", "2a", 0, 0, 0], ["Sc", "4d", 0, 0.5, 0.25], ["Ir", "4e", 0, 0, 0.3885]], "relaxed_in": "r²SCAN", "starting_structure": "a calculated one from the Alexandria database"}, "values": {"filled_shells": {"La 5d": {"electrons_per_atom": 2.0, "centre_eV": -2.66, "lower_mark_eV": -4.4, "upper_mark_eV": -0.4}, "La 4f": {"electrons_per_atom": 0.2, "centre_eV": -2.13, "lower_mark_eV": -3.5, "upper_mark_eV": -0.2}, "Sc 3d": {"electrons_per_atom": 1.8, "centre_eV": -2.11, "lower_mark_eV": -3.6, "upper_mark_eV": -0.3}, "Ir 5d": {"electrons_per_atom": 8.1, "centre_eV": -2.69, "lower_mark_eV": -3.7, "upper_mark_eV": -1.6}}, "states_at_the_fermi_level_per_eV_per_atom": 0.59, "mean_states_per_eV_per_atom_in_ranges_from_the_fermi_level": {"−1.5 to 0 eV": 0.47, "−0.3 to 0 eV": 0.6, "0 to 0.3 eV": 0.51, "0 to 1.5 eV": 0.97}, "shares_at_the_fermi_level_percent": {"Sc 3d": 34, "La 5d": 25, "Ir 5d": 15, "La 4f": 3, "the rest": 24}, "states_at_the_fermi_level_per_eV_per_atom_of_its_element": {"La 5d": 0.74, "La 4f": 0.075, "Sc 3d": 0.5, "Ir 5d": 0.21}}, "ground_state": {"method": "r²SCAN", "program": "our DFT code", "energy_above_hull_meV_per_atom": 36, "magnetic_order": "none"}, "notes_on_the_results": {"notes": ["Within 1.5 eV of the Fermi level the density of states, per eV and atom and averaged over about 0.1 eV, is highest (1.57) at +0.60 eV. It stays above half of that from +0.38 to +0.93 eV. Within 1.5 eV of the Fermi level it is lowest (0.33) at −0.85 eV."]}, "run_times": {"this_property": ["Our DFT code, r²SCAN single point with density of states (5 atoms, 9×9×9 k-mesh, 16×16×16 k-mesh for the density of states): 41 s on 4 vCPUs (AMD EPYC)."]}}